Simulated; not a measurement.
{"formula": "VCuZn2", "space_group": "P4/mmm", "property": "plasma frequency and Fermi velocity", "method": {"name": "r²SCAN", "program": "The DFT code and BoltzTraP2 26.3.1", "known_error": "In our tests on 28 metals, its plasma frequencies missed the measured ones by 13% in the median and were mostly too high, most of all in the magnets Fe and FeSn, at 1.7 and 2.6 times the measured."}, "notes": ["BoltzTraP2 interpolated the bands from 180 irreducible k-points. The sums over the Fermi surface are at 300 K, without spin–orbit coupling. The plasma frequency is Drude's, unscreened. All electrons are taken to have one mean free path λ, which isn't calculated. Correlations that make electrons heavier are left out.", "These are the figures of the magnetic order that is given, and can change much with that order."], "caution": "The crystal's structure or ground state is in some doubt; see the notes after the results.", "values": {"plasma_frequency_eV": 5.24, "rms_fermi_velocity_1e5_m_per_s": 6.62, "resistivity_times_mean_free_path_1e-16_ohm_m2": 12.6, "lowest_plasma_frequency_eV": 4.08, "highest_plasma_frequency_eV": 5.74, "resistivity_times_mean_free_path_along_best_axis_1e-16_ohm_m2": 10.7, "resistivity_times_mean_free_path_along_worst_axis_1e-16_ohm_m2": 19.2}, "structure": {"cell": {"a": 2.7, "c": 7.229}, "sites": [["V", "1a", 0, 0, 0], ["Cu", "1b", 0, 0, 0.5], ["Zn", "2h", 0.5, 0.5, 0.2669]], "relaxed_in": "r²SCAN", "starting_structure": "a calculated one from the Alexandria database"}, "ground_state": {"method": "r²SCAN", "program": "dft", "energy_above_hull_meV_per_atom": 0, "magnetic_order": "antiferromagnetic"}, "notes_on_the_results": {"notes": ["The plasma frequency is 5.74 eV in the ab plane and 4.08 along c, with a root mean square of 5.24. On their own k-mesh, these sums have 0.32 states per eV and atom at the Fermi level.", "The resistivity times λ is 10.7 × 10⁻¹⁶ Ω m² in the ab plane and 19.2 along c, with a harmonic mean of 12.6.", "The remaining notes are on the crystal's structure and ground state.", "Only some starts reach its moments, and DFT often gives such a metal moments that the real one lacks, so this one's may not be real."]}, "run_times": {"this_property": ["r²SCAN single point with band energies, 3 runs (8 atoms, 972 k-points, spin-polarised): from 12 s (bands at 87 k-points) to 19 s (bands at 320 k-points) on 16 vCPUs (AMD EPYC), summing to 49 s.", "BoltzTraP2, band interpolation and Boltzmann transport, 2 runs (8 atoms, 8 bands): 12 s (180 irreducible k-points) and 13 s (87 irreducible k-points) on 4 vCPUs (Intel Xeon).", "Together these used 15 vCPU-minutes."]}}